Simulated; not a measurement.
{"reaction": "SbH2(vinyl) → SbH3 + C2H2", "what": "β-Hydride elimination from vinyl in dihydrido(vinyl)antimony, in the gas", "ligands": {"vinyl": "vinyl"}, "about": "Each species is calculated as one uncharged molecule in vacuum, in its lowest form found, whatever its form in a real solid, liquid or vapour. Molecules are chosen to fill series, and some have never been made.", "series": ["β-Hydride elimination from vinyl in MH2(vinyl), in the gas", "β-Hydride elimination from X in SbH2X, in the gas"], "method": {"program": "The DFT code, in Gaussian basis sets, with all electrons and scalar relativity (X2C).", "structures": "Shapes, conformers and spins were searched with the learned potential OrbMol-v2. The lowest few of each spin were then relaxed in PBE0-D3(BJ), which also gave the harmonic vibrations. That used x2c-TZVPPall on C and H, and the energies' basis on other atoms.", "energies": "Single points on those structures, each with a search for lower electronic states, in x2c-TZVPPall (quadruple zeta from K on) with added diffuse functions, and with no counterpoise correction. Open shells are unrestricted, and so is a singlet where that lowers it. Each species has the spin that is lowest in ωB97M-V, which is the main method. ωB97M(2) is a double hybrid.", "CCSD(T)": "On restricted Hartree–Fock orbitals, in x2c-TZVPPall, plus MP2's change on going to x2c-QZVPPall with added diffuse functions. Hf to Hg instead have cc-pwCVTZ-PP and cc-pwCVQZ-PP, with core potentials. The valence is correlated, with any shells just under it, and the rest is frozen. It isn't extrapolated to a complete basis.", "thermal_terms": "An ideal gas at 1 bar, of rigid rotors with PBE0-D3(BJ)'s unscaled harmonic vibrations. The entropy of modes under about 100 cm⁻¹ is damped by Grimme's formula. Only one conformer counts, so entropies and free energies of floppy molecules are rough. All the methods share these terms, and the spin–orbit shift.", "charges_and_bond_orders": "Intrinsic charges and spin populations come from the DFT code's own form of intrinsic atomic orbitals, and bond orders are Wiberg–Mayer indices in similar orbitals.", "spin_orbit_coupling": "Its shift is that of self-consistent two-component PBE0, in a triple-zeta basis with spin–orbit core potentials on heavy atoms. A light degenerate radical has its first-order lowering instead, and a free F, Cl or Br atom has its hydride's shift plus that lowering (an atom's from the DFT code's built-in PBE atom)."}, "check_against_measurements": "This kind of step is unchecked, as the check had no such case. On 16 measured enthalpies of reductive elimination (of H2, CH4, SiH4 or a halogen, mostly from groups 13 and 14), ωB97M-V is off by a mean of 11 kJ/mol (3.7%), and passes the marks that were set beforehand.", "check_of_the_search": "Of 139 random reactions that were searched again, with 2.5 times the effort and other random starts, 0 of 263 species and 2 of 32 saddles came out over 4 kJ/mol lower. The largest fall in a barrier was 41 kJ/mol (13%). The reaction enthalpies moved by a mean of 0.1 kJ/mol (0.04%). That leaves out 1 whose repeat hadn't ended.", "doubts": ["Some of these results are doubtful; see the notes after them."], "products_less_reactants": {"enthalpy_at_298_K_kJ_per_mol": {"ωB97M-V": 148.1, "PBE0-D3(BJ)": 167.8, "r²SCAN-D4": 158.2, "ωB97M(2)": 145.9, "CCSD(T)": 144.3}, "agreement": "The 5 values agree on its sign. They span 23 kJ/mol, or 16% of ωB97M-V's.", "its_parts_kJ_per_mol": {"ωB97M-V electronic energy": 166.8, "spin–orbit shift": 0.0, "PBE0-D3(BJ) zero-point energy": -23.4, "heating to 298 K": 4.7}, "PBE0-D3(BJ)_entropy_at_298_K_J_per_mol_K": 127, "ωB97M-V_Gibbs_energy_at_1_bar_kJ_per_mol": {"298 K": 110, "500 K": 84, "700 K": 57}, "D3(BJ)_dispersion's_part_of_PBE0's_value_kJ_per_mol": 7.2}, "barrier": {"path": "One step, in the reactant's spin, in which a hydrogen moves from the ligand's β carbon to the centre, through a four-membered ring. No other mechanism was searched, and one may be faster.", "search": "It's the lowest found in 16 tries with the learned potential OrbMol-v2, refined in PBE0-D3(BJ). It was followed downhill to both sides in PBE0-D3(BJ) too.", "check_against_measurements": "This reaction counts as unchecked, as the check had too few cases like it. A check on 9 measured activation energies (of β-hydride elimination from alkyls of B, Al and Ga, and of the decay of SiH4, Si2H6 and GeH4) missed its marks, as only 5 gave a saddle in PBE0. With ωB97M-V added for such saddles, 9 of the same cases give one, and ωB97M-V is off by a mean of 10 kJ/mol (6.3%), and most on Si2H6, whose saddle lies under its products. Its changes between like molecules are 83% off, and too few are clear for a verdict.", "from_the_separate_reactants_to_the_saddle_without_tunnelling": {"enthalpy_at_298_K_kJ_per_mol": {"ωB97M-V": 319.1, "PBE0-D3(BJ)": 299.8, "r²SCAN-D4": 282.1, "ωB97M(2)": 318.3, "CCSD(T)": 297.6}, "agreement": "The 5 values agree on its sign. They span 37 kJ/mol, or 12% of ωB97M-V's.", "its_parts_kJ_per_mol": {"ωB97M-V electronic energy": 341.8, "spin–orbit shift": -0.5, "PBE0-D3(BJ) zero-point energy": -23.1, "heating to 298 K": 0.9}, "PBE0-D3(BJ)_entropy_at_298_K_J_per_mol_K": 11, "ωB97M-V_Gibbs_energy_at_1_bar_kJ_per_mol": {"298 K": 316, "500 K": 313, "700 K": 309}, "D3(BJ)_dispersion's_part_of_PBE0's_value_kJ_per_mol": -0.1}, "saddle_in_PBE0-D3(BJ)": {"imaginary_wavenumber_cm⁻¹": 846, "breaking": [{"bond": "C–H", "length_Å": 1.312, "order": 0.5}, {"bond": "Sb–C", "length_Å": 2.96, "order": 0.55}], "forming": [{"bond": "Sb–H", "length_Å": 1.982, "order": 0.48}], "moving_hydrogen's_intrinsic_charge_e": 0.08, "centre's_intrinsic_charge_e": 0.24, "atoms_Å": "Sb 0.000 0.000 0.000; H -0.267 -1.636 0.394; H -1.714 0.196 -0.254; C 2.559 -1.281 -0.470; C 2.659 -1.062 0.751; H 1.458 -0.851 -1.040; H 3.119 -1.736 -1.275; H 2.838 -0.918 1.791"}}, "rates": {"method": "Transition-state theory for this one path, with no tunnelling or recrossing. It's capped where the step or its reverse would outrun the collisions of hard spheres 5 Å across. It's the forward rate alone, in the high-pressure limit, so a small molecule at a reactor's pressure can be far slower, and a surface far faster. The rates aren't checked against measurements, and an error of 10 kJ/mol changes one 8-fold at 300 °C. The methods share their entropies, whose error can be tenfold too, and isn't in the spread.", "200 °C": {"log10_of_the_rate_per_s": {"ωB97M-V": -21.6, "PBE0-D3(BJ)": -19.5, "r²SCAN-D4": -17.5, "ωB97M(2)": -21.5, "CCSD(T)": -19.2}, "spread_across_methods_in_powers_of_ten": 4.1, "in_ωB97M-V": {"set_by": "the saddle", "ΔH_kJ_per_mol": 320, "log10_of_the_prefactor_of_exp(−ΔH/RT)_per_s": 13.8}}, "300 °C": {"log10_of_the_rate_per_s": {"ωB97M-V": -15.3, "PBE0-D3(BJ)": -13.6, "r²SCAN-D4": -12.0, "ωB97M(2)": -15.3, "CCSD(T)": -13.4}, "spread_across_methods_in_powers_of_ten": 3.4, "in_ωB97M-V": {"set_by": "the saddle", "ΔH_kJ_per_mol": 321, "log10_of_the_prefactor_of_exp(−ΔH/RT)_per_s": 13.9}}, "400 °C": {"log10_of_the_rate_per_s": {"ωB97M-V": -10.9, "PBE0-D3(BJ)": -9.4, "r²SCAN-D4": -8.0, "ωB97M(2)": -10.8, "CCSD(T)": -9.2}, "spread_across_methods_in_powers_of_ten": 2.9, "in_ωB97M-V": {"set_by": "the saddle", "ΔH_kJ_per_mol": 321, "log10_of_the_prefactor_of_exp(−ΔH/RT)_per_s": 14.0}}}, "species": [{"species": "SbH2(vinyl)", "name": "dihydrido(vinyl)antimony", "formula": "C2H5Sb", "spin": "singlet", "starts_relaxed": {"by the learned potential": 32, "by DFT, until clearly higher": 4}, "in_PBE0-D3(BJ)": {"bonds_to_the_centre": [{"ligand": "H", "count": 2, "distances_Å": {"Sb–H": 1.713}, "bond_order": 0.97, "relaxed_force_constant_N_per_m": 223, "ligand's_intrinsic_charge_e": -0.1}, {"ligand": "vinyl", "count": 1, "distances_Å": {"Sb–C": 2.136}, "bond_order": 0.95, "relaxed_force_constant_N_per_m": 225, "ligand's_intrinsic_charge_e": -0.23}], "angles_degrees": {"C–Sb–H": [94], "H–Sb–H": [91]}, "centre's_charge_e": {"intrinsic": 0.43, "Bader": 1.03}, "dipole_moment_D": 0.66, "highest_filled_level_eV": -7.2, "orbital_gap_eV": 6.69, "zero_point_energy_kJ_per_mol": 145.0, "entropy_at_298_K_J_per_mol_K": 305, "strongest_harmonic_infrared_bands_[cm⁻¹,km/mol]": [[639, 57], [680, 29], [835, 31], [991, 32], [1947, 338]], "atoms_Å": "Sb 0.000 0.000 0.000; H -0.558 -1.085 1.202; H -0.147 1.311 1.091; C 2.948 -0.518 -0.544; C 2.066 -0.333 0.428; H 2.664 -0.510 -1.592; H 4.001 -0.686 -0.335; H 2.390 -0.347 1.464"}}, {"species": "SbH3", "name": "antimony trihydride", "formula": "H3Sb", "spin": "singlet", "starts_relaxed": {"by the learned potential": 16, "by DFT, until clearly higher": 3}, "in_PBE0-D3(BJ)": {"bonds_to_the_centre": [{"ligand": "H", "count": 3, "distances_Å": {"Sb–H": 1.708}, "bond_order": 0.99, "relaxed_force_constant_N_per_m": 228, "ligand's_intrinsic_charge_e": -0.09}], "angles_degrees": {"H–Sb–H": [92]}, "centre's_charge_e": {"intrinsic": 0.26, "Bader": 0.97}, "dipole_moment_D": 0.26, "highest_filled_level_eV": -7.52, "orbital_gap_eV": 7.17, "zero_point_energy_kJ_per_mol": 50.2, "entropy_at_298_K_J_per_mol_K": 233, "strongest_harmonic_infrared_bands_[cm⁻¹,km/mol]": [[799, 57], [842, 38], [1971, 459]], "atoms_Å": "Sb 0.000 0.000 0.000; H 1.153 -0.791 -0.980; H -1.027 0.261 -1.340; H -0.774 -1.479 0.363"}}, {"species": "C2H2", "name": "acetylene", "formula": "C2H2", "smiles": "C#C", "spin": "singlet"}], "notes_on_the_results": {"doubts": ["The DFT code warned of the saddle in r²SCAN-D4 (changed spin), so that method's value is less sure."]}, "run_times": ["search over shapes, conformers and spins, with the learned potential OrbMol-v2, 3 runs (4 to 8 atoms): 14 to 45 s each on 4 vCPUs (AMD EPYC).", "PBE0-D3(BJ) relaxations and vibrations, in the DFT code, 3 runs (4 to 8 atoms): 8 to 197 s each on 4 vCPUs (AMD EPYC).", "single points in four functionals, with PBE0's charges and bond orders, in the DFT code, 4 runs (4 to 8 atoms): 18 to 120 s each on 4 vCPUs (AMD EPYC).", "PBE0 single points without and with spin–orbit coupling, in the DFT code, 4 runs (4 to 8 atoms): 5 to 12 s each on 4 vCPUs (AMD EPYC).", "CCSD(T) in a triple-zeta basis, and MP2 in a quadruple-zeta one, in the DFT code, 2 runs (8 atoms): 23 to 25 s each on 8 vCPUs (AMD EPYC).", "CCSD(T) in a triple-zeta basis, and MP2 in a quadruple-zeta one, in the DFT code, 2 runs (4 atoms): 7 to 8 s each on 4 vCPUs (AMD EPYC).", "search for the saddle point, with the learned potential OrbMol-v2 (8 atoms): 88 s on 4 vCPUs (AMD EPYC).", "PBE0-D3(BJ) saddle search and vibrations, in the DFT code (8 atoms): 297 s on 4 vCPUs (AMD EPYC)."]}